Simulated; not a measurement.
{"formula": "Fe2GeO4", "space_group": "Fd-3m", "property": "relaxed structure and ground state", "method": {"name": "AM05", "program": "VASP 6.6.1", "in_general": "The crystal is relaxed with density functional theory in VASP, a plane-wave PAW code, using AM05, a GGA functional, with spin. DFT starts from a learned potential's guess (PET-MAD or PET-OMat) where that lies near the starting structure, and from the starting structure too where the guess goes far. A few collinear magnetic orders are tried wherever a moment survives, and the relaxation keeps the starting symmetry unless such an order lowers it. All this is at 0 K, for perfectly ordered crystals, without zero-point energy, spin–orbit coupling, a Hubbard U or long-range dispersion forces. VASP gives the energies, forces and stresses, and our own optimiser moves the atoms and the cell, with the stress corrected for the finite cutoff.", "caveats": ["The ground state's runs didn't search the filling of the open d or f shell, so a state of lower energy, perhaps with a gap, may have been missed."]}, "caution": "Some of these results are doubtful; see the notes after them.", "values": {"volume_Å3_per_atom": 10.37, "density_g_per_cm3": 5.68, "band_gap_eV": 0.0, "magnetic_order": "ferromagnetic", "net_spin_moment_μB_per_formula_unit": 8.0, "largest_atomic_spin_moment_μB": 3.39}, "structure": {"origin_choice": 2, "cell": {"a": 8.343}, "sites": [["Fe", "16c", 0, 0, 0], ["Ge", "8b", 0.375, 0.375, 0.375], ["O", "32e", 0.2517, 0.2517, 0.2517]], "relaxed_in": "AM05", "starting_structure": "a measured one from the Crystallography Open Database", "before_relaxation": {"space_group": "Fd-3m", "origin_choice": 2, "cell": {"a": 8.413}, "sites": [["Fe", "16c", 0, 0, 0], ["Ge", "8b", 0.375, 0.375, 0.375], ["O", "32e", 0.2534, 0.2534, 0.2534]]}}, "measured": ["Measured at an unlisted temperature: a = 8.413 Å (Welch et al., Mineralogical Magazine, 2001; COD 9009520). The relaxed volume is 2.5% smaller. In the measured cell, the relaxed fractional coordinates put every atom within 0.03 Å of its measured place."], "notes_on_the_results": {"notes": ["Relaxed Fe₂GeO₄: space group Fd-3m, 14 atoms in the primitive cell, 10.37 Å³ per atom, 5.68 g/cm³", "Neighbours: Fe has 6 O at 2.10 Å [FeO₆ octahedron]. Ge has 4 O at 1.78 Å [GeO₄ tetrahedron]. O has 1 Ge at 1.78 Å and 3 Fe at 2.10 Å. The shortest Fe–Fe distance is 2.95 Å, Fe–Ge 3.46 Å and Ge–Ge 3.61 Å.", "Elemental O couldn't be calculated in AM05, so there is no formation energy.", "Magnetism: undecided, since the lowest states are too close to rank with confidence. One has opposed spins and no net moment, and the results here are for another, which is ferromagnetic, with a net moment of 8.00 μB per formula unit (μ₀M = 1.284 T). The moments within atomic spheres, whose radii are about 0.4 of each atom's shortest bond and so grow with it, are Fe 3.39, O 0.15 μB.", "This is the lowest state found from six collinear starts. On the structure relaxed from parallel spins, rougher runs with fewer k-points give the states these energies in meV per Fe, by the share of Fe–Fe pairs that are opposed: parallel, 0; 1/4 at 2.95 Å and half at 5.11 Å, +54; 1/3 at 2.95 Å and 2/3 at 5.11 Å, +69; 2/3 at 2.95 Å and 1/3 at 5.11 Å, +156. With each relaxed and with the full k-points, the best other state lies 1.5 meV per Fe higher. The list leaves out further states, from +192 up.", "The Fe ions lie on a symmetry axis with their d level partly filled, and no run started from a Jahn–Teller distortion that alternates from ion to ion. So AM05 could have missed a gap that needs such a distortion, or an order of the orbitals or charges.", "Band gap (AM05): none, so it is a metal. The density of states at the Fermi level, averaged over about 0.1 eV, is 0.50 per eV per atom. Its spin polarisation is 100%, in favour of the minority spin. It is on the verge of being a half-metal, and isn't counted as one: the majority spin has a gap of 0.87 eV, with the Fermi level within 0.05 eV of its upper edge."]}, "run_times": {"this_calculation": ["VASP, AM05 single point, 7 runs (14 atoms): from 28 s (5×5×5 k-mesh, light settings) to 2.4 min (7×7×7 k-mesh, spin-polarised) on 16 vCPUs, summing to 9.3 min.", "VASP, AM05 single point, 4 runs (28 atoms, spin-polarised): from 2.2 min (64 k-points, light settings) to 7.9 min (256 k-points) on 32 vCPUs, summing to 16 min.", "The learned potential PET-OMat, finite-difference Hessian to precondition DFT's relaxation, 3 runs: from 8 s (14 atoms) to 10 s (28 atoms) on 4 vCPUs (Intel Xeon), summing to 28 s.", "VASP, AM05 relaxation, 2 runs (14 atoms, 5×5×5 k-mesh): 2.9 min (spin-polarised, 4 steps) and 3.6 min (7 steps) on 16 vCPUs.", "VASP, AM05 relaxation (28 atoms, 64 k-points, spin-polarised, 8 steps): 36 min on 32 vCPUs (AMD EPYC).", "VASP, AM05 single point with band energies (14 atoms, 8×8×8 k-mesh, bands at 49 k-points, spin-polarised): 6.0 min on 16 vCPUs (AMD EPYC).", "Together these used 34 vCPU-hours."]}}